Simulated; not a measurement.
{"formula": "SrYScTe4", "space_group": "P2/m", "property": "Seebeck coefficient against doping and temperature", "of": {"carriers": "electrons"}, "method": {"name": "Boltzmann equation at a constant relaxation time, on r²SCAN's bands with spin–orbit coupling and without rVV10", "program": "The DFT code and BoltzTraP2 26.3.1", "known_error": "In our tests on 18 doped crystals with gaps under 1 eV in r²SCAN, it missed 76 measured coefficients by 24 μV/K in the median, and nine in ten by under 100."}, "notes": ["BoltzTraP2 interpolated the bands from 342 k-points that symmetry leaves distinct, and misses further points near the edges by about 1 meV.", "The undoped values hang on the gap, and the coefficient above all on the assumption that electrons and holes have the same relaxation time. At 300 K they hold only for a perfect crystal, since a real one's defects can outnumber so few carriers.", "Each mass is that of one parabolic band with as many electrons and the same conductivity or Seebeck coefficient. Those are of the electrons alone, and count the undoped crystal's own among them.", "The values without an axis are for grains of all orientations side by side. In so low a symmetry the axes are the conductivity's principal ones, which are found anew at each doping and temperature.", "While one sign of carrier conducts, the coefficient depends on how the relaxation time changes with energy, and not on its length. The second set of values has scattering in proportion to the density of states, which in doped crystals missed measurements by more, nearly always falling short, and sometimes had the wrong sign.", "Doping only moves the Fermi level in the static crystal's bands, which is crude at 10²¹ per cm³. Phonon drag and polarons are left out, and whether the crystal can be so doped or so heated isn't calculated.", "The remaining notes are on the crystal's structure and ground state.", "Without spin–orbit coupling, a narrow gap in r²SCAN+rVV10 of a compound of Sb, Te, Hg or Tl can be too wide as well as too narrow.", "With spin–orbit coupling a gap in r²SCAN+rVV10 is usually too narrow, so it needn't be nearer the real one than the gap without."], "caution": "Some of these results are doubtful; see the notes after them.", "values": {"net_doping_per_cm3": [1e+18, 1e+19, 1e+20, 1e+21], "seebeck_coefficient_microvolt_per_K": {"300 K": [-458, -266, -111, -40], "600 K": [-231, -365, -194, -74], "900 K": [-22, -241, -249, -102]}, "seebeck_coefficient_with_scattering_by_density_of_states_microvolt_per_K": {"300 K": [-394, -204, -56, -12], "600 K": [62, -272, -119, -24], "900 K": [150, -15, -160, -41]}, "seebeck_coefficient_by_axis_microvolt_per_K": {"best conducting": {"300 K": [-460, -267, -111, -37], "600 K": [-282, -365, -191, -72], "900 K": [-66, -266, -245, -99]}, "second": {"300 K": [-456, -263, -107, -30], "600 K": [-268, -358, -182, -59], "900 K": [67, -259, -231, -90]}, "third": {"300 K": [-463, -273, -154, -64], "600 K": [73, -413, -291, -108], "900 K": [-93, -100, -334, -132]}}, "conductivity_over_relaxation_time_1e18_per_ohm_m_s": {"300 K": [0.058, 0.57, 5.3, 40], "600 K": [0.1, 0.52, 4.9, 39], "900 K": [0.59, 0.73, 4.5, 37]}, "conductivity_over_relaxation_time_by_axis_1e18_per_ohm_m_s": {"best conducting": {"300 K": [0.093, 0.93, 8.7, 61], "600 K": [0.15, 0.85, 8.0, 59], "900 K": [0.84, 1.1, 7.2, 56]}, "second": {"300 K": [0.073, 0.72, 6.5, 40], "600 K": [0.11, 0.63, 5.8, 37], "900 K": [0.64, 0.77, 5.0, 34]}, "third": {"300 K": [0.0068, 0.067, 0.65, 21], "600 K": [0.039, 0.093, 1.0, 21], "900 K": [0.28, 0.3, 1.4, 20]}}, "undoped_seebeck_coefficient_microvolt_per_K": {"300 K": 142, "600 K": 47, "900 K": 11}, "undoped_seebeck_coefficient_with_scattering_by_density_of_states_microvolt_per_K": {"300 K": 478, "600 K": 248, "900 K": 163}, "undoped_seebeck_coefficient_by_axis_microvolt_per_K": {"best conducting": {"300 K": 30, "600 K": -19, "900 K": -33}, "second": {"300 K": 325, "600 K": 170, "900 K": 110}, "third": {"300 K": 13, "600 K": -58, "900 K": -94}}, "undoped_conductivity_over_relaxation_time_1e18_per_ohm_m_s": {"300 K": 0.00078, "600 K": 0.092, "900 K": 0.59}, "undoped_conductivity_over_relaxation_time_by_axis_1e18_per_ohm_m_s": {"best conducting": {"300 K": 0.0011, "600 K": 0.13, "900 K": 0.84}, "second": {"300 K": 0.0009, "600 K": 0.1, "900 K": 0.66}, "third": {"300 K": 0.00035, "600 K": 0.042, "900 K": 0.27}}, "undoped_carriers_of_each_sign_per_cm3": {"300 K": 5100000000000000.0, "600 K": 7.2e+17, "900 K": 5.4e+18}, "fermi_level_above_the_conduction_band_bottom_eV": {"300 K": [-0.07, -0.01, 0.09, 0.32], "600 K": [-0.19, -0.08, 0.06, 0.31], "900 K": [-0.23, -0.17, 0.01, 0.29]}, "conductivity_mass_in_electron_masses": {"300 K": [0.49, 0.49, 0.53, 0.7], "600 K": [0.54, 0.55, 0.57, 0.72], "900 K": [0.6, 0.6, 0.62, 0.76]}, "seebeck_mass_in_electron_masses": {"300 K": [0.76, 0.77, 0.88, 1.3], "600 K": [0.9, 0.91, 0.98, 1.3], "900 K": [1.0, 1.0, 1.1, 1.2]}, "highest_power_factor_over_relaxation_time_1e10_W_per_m_K2_s": {"300 K": 6.8, "600 K": 23, "900 K": 41}, "doping_at_that_power_factor_per_cm3": {"300 K": 2e+20, "600 K": 5e+20, "900 K": 6e+20}, "seebeck_coefficient_at_that_power_factor_microvolt_per_K": {"300 K": -80, "600 K": -101, "900 K": -132}, "with_a_coefficient_of_at_least_100_microvolt_per_K": {"highest_power_factor_over_relaxation_time_1e10_W_per_m_K2_s": {"300 K": 6.6}, "doping_at_that_power_factor_per_cm3": {"300 K": 1e+20}, "seebeck_coefficient_at_that_power_factor_microvolt_per_K": {"300 K": -101}}, "gap_of_these_bands_eV": 0.39}, "structure": {"cell": {"a": 7.324, "b": 4.351, "c": 7.895, "beta": 107.87}, "sites": [["Sr", "1a", 0, 0, 0], ["Y", "1f", 0, 0.5, 0.5], ["Sc", "1g", 0.5, 0, 0.5], ["Te", "2m", 0.2576, 0, 0.729], ["Te", "2n", 0.2764, 0.5, 0.2731]], "relaxed_in": "r²SCAN+rVV10", "starting_structure": "a calculated one, made by putting other elements into a structure from the Materials Project or the Crystallography Open Database and relaxing it with the learned potential PET-OMat"}, "ground_state": {"method": "r²SCAN+rVV10", "program": "dft", "energy_above_hull_meV_per_atom": 36, "magnetic_order": "none"}, "notes_on_the_results": {"notes": ["The undoped crystal's own electrons and holes change the coefficient by 10 μV/K or more up to 10¹⁸ per cm³ at 600 K and up to 10¹⁹ at 900 K, and the second set's often at heavier doping and lower temperature too. Those values hang on the gap, and on giving electrons and holes the same relaxation time. r²SCAN usually makes a gap too narrow. HSE06 gives these bands a gap of 0.73 eV.", "The bands have a gap of 0.39 eV, against a gap of 0.64 eV without spin–orbit coupling.", "Within 0.3 eV of their bottom, the conduction bands have minima at Γ (one valley), at the zone-boundary point k = (0.5, 0.5, −0.5) (one valley, 0.13 eV higher) and at the zone-boundary point k = (0.5, 0.5, −0.5) (one valley, 0.25 eV higher). Here k is in the reciprocal axes of the conventional cell. Valleys with a barrier of under 15 meV between them count as one.", "The highest power factor is sought among the dopings of 10¹⁷ to 10²¹ per cm³ that give the coefficient the carriers' own sign, and leave the Fermi level within 0.5 eV of the gap. At 300 K its coefficient is under 100 μV/K in size, so the carriers' own conduction of heat would leave a poor thermoelectric."]}, "run_times": {"this_property": ["r²SCAN single point, 2 runs (7 atoms): 6 s (36 k-points) and 13 s (168 k-points) on 4 vCPUs (AMD EPYC).", "r²SCAN single point with band energies (7 atoms, 100 k-points, bands at 144 k-points): 37 s on 16 vCPUs (Intel Xeon).", "r²SCAN single point with band energies (7 atoms, 100 k-points, bands at 15 k-points): 15 s on 4 vCPUs (AMD EPYC).", "r²SCAN+SOC single point with band energies, 4 runs (7 atoms, 80 k-points): from 8 s (bands at 13 k-points) to 79 s (bands at 178 k-points) on 16 vCPUs, summing to 3.1 min.", "BoltzTraP2, band interpolation and Boltzmann transport (7 atoms, 6 bands, 342 irreducible k-points): 12 s on 4 vCPUs (Intel Xeon).", "BoltzTraP2, band interpolation and search for valleys (7 atoms, 6 bands, 342 irreducible k-points): 10 s on 4 vCPUs (Intel Xeon).", "Together these used 63 vCPU-minutes."]}}